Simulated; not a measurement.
{"formula": "CaLa4Bi5", "space_group": "Immm", "property": "Bader charges", "method": {"name": "r²SCAN+rVV10, with Bader's analysis of the density", "program": "our DFT code", "known_error": "In our tests on over 100 crystals, our DFT code's and VASP's mean charges of an element differed by 0.01 e in the median, and by about 0.3 e at most, in perchlorates, where our DFT code's match a calculation with all the electrons."}, "notes": ["Sites are numbered by element in the order of the structure's list, and are given only where an element's atoms differ by 0.05 e or more.", "A Bader charge is not an oxidation state: in a salt it's usually smaller, and in an alloy it also counts how the atoms share the space.", "Our own script averages the atoms' charges, and gives any maximum of the density on a bond between two like atoms of a non-metal or metalloid to those atoms.", "Electrons between the atoms, as in an electride, count as an atom's unless the density has a maximum there.", "The values leave out spin–orbit coupling."], "values": {"mean_charges_e": {"Ca": 1.41, "La": 1.54, "Bi": -1.52}, "charges_of_unlike_sites_e": {"Bi1": -1.55, "Bi2": -1.53, "Bi3": -1.48}, "mean_basin_volumes_Å3": {"Ca": 16.0, "La": 25.2, "Bi": 48.7}}, "structure": {"cell": {"a": 4.68, "b": 6.607, "c": 23.288}, "sites": [["Ca", "2a", 0, 0, 0], ["La", "4i", 0, 0, 0.1983], ["La", "4i", 0, 0, 0.4015], ["Bi", "2d", 0.5, 0, 0.5], ["Bi", "4j", 0.5, 0, 0.0999], ["Bi", "4j", 0.5, 0, 0.3001]], "relaxed_in": "r²SCAN+rVV10", "starting_structure": "a calculated one from the Alexandria database"}, "ground_state": {"method": "r²SCAN+rVV10", "program": "our DFT code", "energy_above_hull_meV_per_atom": 47, "magnetic_order": "none"}, "notes_on_the_results": {"notes": ["The remaining notes are on the crystal's structure and ground state.", "Spin–orbit coupling takes the ground state's density of states at the Fermi level from 0.45 to 0.30 per eV per atom."]}, "run_times": {"this_property": ["Our DFT code, r²SCAN+rVV10 single point with Bader charges (10 atoms, 288 k-points): 46 s on 16 vCPUs (Intel Xeon)."]}}